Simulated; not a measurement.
{"property": "core-level binding energies and their shifts (XPS)", "surface": "amorphous InGaZnO₄ with 6.9 OH per nm²", "species": "What this step leaves on the surface.", "step": "Later ligand exchange, on amorphous InGaZnO₄ with 6.9 OH per nm²: first W(NtBu)₂(NMe₂)₂ binds at O–H and loses NMe₂ as HNMe₂; and in this step the grafted group loses NMe₂ as HNMe₂ to another O–H", "equation": "O–H* + O–W(NtBu)₂(NMe₂)* → (O)₂W(NtBu)₂* + HNMe₂", "notation": "A star marks what is bound to the surface. The atoms before a grafted atom count the surface's hydrogens that its ligands have taken, and it may be bonded to more. NtBu is tert-butylimido and NMe₂ is dimethylamido.", "molecules": ["W(NtBu)₂(NMe₂)₂, bis(tert-butylimido)bis(dimethylamido)tungsten (BTBMW)", "HNMe₂, dimethylamine"], "structure_from": "r²SCAN+rVV10 in our DFT code relaxed it, after a search with a learned potential. In that functional the step's energy is +0.32 eV, where a negative one is downhill. That doesn't show that the step occurs, and the product may have lower forms.", "series": ["Core levels after a step on several surfaces: first W(NtBu)₂(NMe₂)₂ binds at X–H and loses NMe₂ as HNMe₂; and in this step the grafted group loses NMe₂ as HNMe₂ to another X–H, changing the surface", "Core levels after a step on amorphous InGaZnO₄ with 6.9 OH per nm²: W(NtBu)₂(NMe₂)₂ loses one NMe₂ after another, the first as it arrives from the gas, changing the number of ligands already lost"], "slab": "The slab was cut from a glass that the learned potential PET-MAD-S 1.6 quenched from the melt, and that r²SCAN+rVV10 relaxed to zero stress. Its lower part is held, and carries three split water molecules. That potential placed the water, and annealed the slab, and r²SCAN+rVV10 then chose among several forms. Here its cell has 55 O, 12 Zn, 12 In, 12 Ga, 30 H, W, 8 C and 2 N in all, on 1.16 nm², which makes 0.86 of the added species per nm². This is one patch of 1.2 nm² of one glass, whose sites differ from each other and from other patches'. The clean face is metastable, as a rearranged form of a slab of 105 atoms lies about 0.4 eV lower in r²SCAN+rVV10.", "definition": "A binding energy is the energy that takes one electron out of that atom's core shell, with the other electrons relaxed and the nuclei held, as in the main line of an X-ray photoelectron spectrum (XPS). It counts from the clean face's vacuum level, with the substrate's own lines held where they are on the clean face, as spectra are aligned in practice. A measured spectrum counts from the sample's Fermi level, and so lies several eV lower, so it's the distances between the lines here, the substrate's included, that compare with one. A shift is this line less the other, so that a positive one is a higher binding energy. Its initial-state part is the change in the depth of the shell's Kohn–Sham level without a hole, and its final-state part is the rest, which is negative where the hole is better screened. Satellites, multiplets and vibrations are left out.", "method": "Plane-wave PAW DFT in VASP 6.6.1, in r²SCAN, HSE06 and PBEsol, all on that one structure, with a cutoff of 450 eV, real-space projectors, Gaussian smearing of 0.05 eV, the Γ point, and the Coulomb kernel cut off across the vacuum. The PAW files are O, Zn, In_d, Ga_d, H, W_sv_GW, C and N_GW. Each energy is the difference of two self-consistent total energies, with and without the hole (ΔSCF). The hole is spherical and has no spin, and the rest of the core is frozen. The runs have no spin. The electron leaves the slab. Our own classical correction turns the thin slab, with a hole in every cell, into a thick solid with one hole. It treats the hole as a charge in a layered dielectric (after Komsa and Pasquarello, Phys. Rev. Lett. 110, 095505, 2013), whose permittivity is the slab's own answer to a field in r²SCAN. With a hole the bands' fillings are held, with few or no empty bands, so VASP's warnings of too few bands and of their order are expected. The energy is minimised until a step gains under 3 meV, or for at most 16 steps (twice, if those still gain over 30), in PBEsol from the ground state's orbitals, and then in each other functional from the last one's. That aims at the state which grows out of the ground state, though where the hole pulls an empty level down, electrons can drift into it. Charges are Bader's, from critic2, and count the hole's own. They're only a rough guide to a shift, since a hole makes its atom's basin swell, and the border between two atoms of one element moves easily. So a species' gain of Bader electrons overstates what the hole draws from the slab, most of all where its atom is bonded to the surface. A bond here is a distance within about 0.4 Å of the sum of two covalent radii.", "scale": "The calculation gives only differences, so each functional is made to match one measured line of each element, which no shift depends on: W 4f7/2 at 31.4 eV from the Fermi level in tungsten (as given by the X-Ray Data Booklet), with HSE06 made to match r²SCAN on a smaller cell of it; N 1s at 405.52 eV in NH3 gas (as given by Jana and Herbert, 2023); C 1s at 290.84 eV in CH4 gas (as given by Wang and Chong, 2025); O 1s at 539.9 eV in H2O gas (as given by Ozaki et al., 2016); Ga 2p3/2 at 1116.4 eV from the Fermi level in gallium (as given by the X-Ray Data Booklet), with HSE06 made to match r²SCAN on GaMe3 gas instead; In 3d5/2 at 443.9 eV from the Fermi level in indium (as given by the X-Ray Data Booklet), with HSE06 made to match r²SCAN on InMe3 gas instead; Zn 2p3/2 at 1021.8 eV from the Fermi level in zinc (as given by the X-Ray Data Booklet), with HSE06 made to match r²SCAN on ZnMe2 gas instead. ", "known_errors": "Our lab check was on OH, water and small molecules on oxides, half of them on TiO₂. r²SCAN missed 14 measured shifts between two lines of one element in one sample by 0.30 eV on average, or 11% of their mean size (HSE06 by 0.31 eV and PBEsol by 0.29 eV), and by 1.1 at most, and had the right sign in 14 of the 14 of 0.2 eV or more. It missed 4 distances between lines of unlike elements by 0.34 eV on average, or 0.16% (HSE06 by 0.26 eV and PBEsol by 0.53 eV), and by 0.5 at most. That met our own marks. It had no case like this one, with such a species on this sort of substrate, so these values' errors may be larger. A transition metal's own line in a compound is less sure: r²SCAN missed 6 measured shifts of Ti, Cr, Fe and Co between gases by 0.45 eV on average, or 18% (HSE06 by 0.30 eV). The scale of W, Ga, In and Zn is set in a metallic crystal, and carries over to other materials less well. On such scales r²SCAN's binding energies of gases were off from measurements by -0.1 to +0.1 eV for Sn, -1.2 to -0.3 eV for Ti, -1.1 to -0.3 eV for Cr, +0.3 to +0.4 eV for Fe and +0.2 to +0.9 eV for Co (at most 0.3%), and no other element was tested. A distance between such a line and another element's has that error too, and shifts between like compounds should be surer. On the molecules by which we chose the PAW files, r²SCAN's shifts differed on average from those of all-electron PySCF, whose whole core relaxes, by 0.07 eV for W (1%; 4 molecules; 0.03 eV in the final-state part alone), 0.04 eV for N (1%; 8 molecules; 0.02 eV in the final-state part alone), 0.05 eV for C (1%; 10 molecules; 0.03 eV in the final-state part alone), 0.03 eV for O (2%; 8 molecules; 0.05 eV in the final-state part alone), 0.04 eV for Ga (2%; 4 molecules; 0.29 eV in the final-state part alone), 0.04 eV for In (2%; 3 molecules; 0.08 eV in the final-state part alone) and 0.14 eV for Zn (6%; 3 molecules; 0.29 eV in the final-state part alone). In tests on a few insulators and semiconductors, a line moved by 0.03 eV on average and 0.16 at most with the holes twice as far apart, at the same coverage (21 holes, in PBEsol); by 0.03 eV on average and 0.10 at most with a thicker slab (9 holes, in PBEsol); by 0.01 eV on average and 0.08 at most with a finer k-mesh (15 holes, in PBEsol); by 0.03 eV on average and 0.13 at most with a cutoff of 600 eV and exact projectors (9 holes, in r²SCAN). Between our thin slabs of one compound, the distance of the substrate's own lines from each other varies by up to about 0.4 eV (0.7 in SrTiO₃). No shift of a surface species from a free molecule was checked against measurements, and such a one also has the error of the face's vacuum level. The lines are for this coverage, and include the field of the species in the other cells. In three PBEsol tests outside metals, a quarter of the coverage moved a line by 0.14 to 0.37 eV, or 14 to 27% of the species' change to the vacuum level. A line also depends on its structure: bonds 0.02 Å shorter moved one molecule's Hf 4f by 0.22 eV.", "substrate": {"about": "Its own lines are of a hole on one atom near the clean slab's middle, which is only 5 Å under its outermost atoms, moved by their initial-state shifts to the mean of that element's atoms there.", "binding_energy_eV": {"In 3d5/2": {"r²SCAN": 448.97, "HSE06": 449.05, "PBEsol": 448.82}, "Ga 2p3/2": {"r²SCAN": 1121.72, "HSE06": 1121.84, "PBEsol": 1121.49}, "Zn 2p3/2": {"r²SCAN": 1025.85, "HSE06": 1025.97, "PBEsol": 1025.75}, "O 1s": {"r²SCAN": 534.55, "HSE06": 534.54, "PBEsol": 534.64}}, "standard_deviation_of_those_atoms'_levels_in_r²SCAN_eV": {"In": 0.35, "Ga": 0.36, "Zn": 0.21, "O": 0.43}, "electronic_permittivity_in_the_slab's_middle_in_r²SCAN": 4.0, "change_of_the_vacuum_level_from_the_clean_face's_in_r²SCAN_eV": -0.42}, "lines": [{"line": "W 4f7/2", "atom": "W1", "which_is": "W in C8H18N2W, bonded to 2 N, and to 2 O of the surface", "atoms_like_it_with_itself": 1, "bond_lengths_ang": {"N": [1.75, 1.94], "surface O": [1.76, 1.87]}, "height_over_the_clean_face's_outermost_heavy_atom_ang": 0.1, "binding_energy_eV": {"r²SCAN": 38.62, "HSE06": 38.88, "PBEsol": 38.21}, "shifts": [{"from": "free W(NtBu)2(NMe2)2's W bonded to 4 N", "eV": {"r²SCAN": 0.47, "HSE06": 0.57, "PBEsol": 0.35}, "initial-state_part_in_r²SCAN_eV": 1.14, "final-state_part_in_r²SCAN_eV": -0.67}], "in_r²SCAN": {"bader_charge_without_and_with_the_hole_e": [2.59, 2.38], "species'_gain_of_bader_electrons_with_the_hole": 0.53, "correction_for_the_hole's_images_already_included_eV": 3.02}}, {"line": "N 1s", "atom": "N2", "which_is": "N in C8H18N2W, bonded to C and W, and to Ga of the surface", "atoms_like_it_with_itself": 1, "bond_lengths_ang": {"C": [1.49], "W": [1.94], "surface Ga": [1.9]}, "height_over_the_clean_face's_outermost_heavy_atom_ang": 0.4, "binding_energy_eV": {"r²SCAN": 402.41, "HSE06": 402.54, "PBEsol": 402.52}, "shifts": [{"from": "free W(NtBu)2(NMe2)2's N bonded to C and W", "eV": {"r²SCAN": 0.35, "HSE06": 0.41, "PBEsol": 0.25}, "initial-state_part_in_r²SCAN_eV": 1.06, "final-state_part_in_r²SCAN_eV": -0.71}], "in_r²SCAN": {"bader_charge_without_and_with_the_hole_e": [-1.35, -1.21], "species'_gain_of_bader_electrons_with_the_hole": 0.4, "correction_for_the_hole's_images_already_included_eV": 3.01}}, {"line": "C 1s", "atom": "C3", "which_is": "C in C8H18N2W, bonded to N and 3 C", "atoms_like_it_with_itself": 2, "bond_lengths_ang": {"N": [1.44], "C": [1.53, 1.53, 1.53]}, "height_over_the_clean_face's_outermost_heavy_atom_ang": 2.2, "binding_energy_eV": {"r²SCAN": 290.82, "HSE06": 290.96, "PBEsol": 290.84}, "shifts": [{"from": "free W(NtBu)2(NMe2)2's C bonded to N and 3 C", "eV": {"r²SCAN": -0.17, "HSE06": -0.12, "PBEsol": -0.27}, "initial-state_part_in_r²SCAN_eV": 0.56, "final-state_part_in_r²SCAN_eV": -0.73}], "in_r²SCAN": {"bader_charge_without_and_with_the_hole_e": [0.49, -0.66], "species'_gain_of_bader_electrons_with_the_hole": 0.21, "range_of_the_like_atoms'_initial-state_shifts_from_this_one_eV": [0.0, 0.16], "correction_for_the_hole's_images_already_included_eV": 3.21}}, {"line": "N 1s", "atom": "N4", "which_is": "N in C8H18N2W, bonded to C and W", "atoms_like_it_with_itself": 1, "bond_lengths_ang": {"C": [1.44], "W": [1.75]}, "height_over_the_clean_face's_outermost_heavy_atom_ang": 1.5, "binding_energy_eV": {"r²SCAN": 402.0, "HSE06": 402.14, "PBEsol": 402.11}, "shifts": [{"from": "free W(NtBu)2(NMe2)2's N bonded to C and W", "eV": {"r²SCAN": -0.06, "HSE06": 0.01, "PBEsol": -0.17}, "initial-state_part_in_r²SCAN_eV": 0.63, "final-state_part_in_r²SCAN_eV": -0.69}], "in_r²SCAN": {"bader_charge_without_and_with_the_hole_e": [-1.19, -1.08], "species'_gain_of_bader_electrons_with_the_hole": 0.35, "correction_for_the_hole's_images_already_included_eV": 3.04}}, {"line": "C 1s", "atom": "C5", "which_is": "C in C8H18N2W, bonded to 3 H and C", "atoms_like_it_with_itself": 6, "bond_lengths_ang": {"H": [1.09, 1.09, 1.09], "C": [1.53]}, "height_over_the_clean_face's_outermost_heavy_atom_ang": 3.6, "binding_energy_eV": {"r²SCAN": 289.66, "HSE06": 289.75, "PBEsol": 289.61}, "shifts": [{"from": "free W(NtBu)2(NMe2)2's C bonded to 3 H and C", "eV": {"r²SCAN": -0.19, "HSE06": -0.14, "PBEsol": -0.28}, "initial-state_part_in_r²SCAN_eV": 0.43, "final-state_part_in_r²SCAN_eV": -0.62}], "in_r²SCAN": {"bader_charge_without_and_with_the_hole_e": [-0.07, -1.09], "species'_gain_of_bader_electrons_with_the_hole": 0.18, "range_of_the_like_atoms'_initial-state_shifts_from_this_one_eV": [-0.06, 0.2], "correction_for_the_hole's_images_already_included_eV": 3.4}}, {"line": "O 1s", "atom": "O6", "which_is": "surface O bonded to W of the species", "atoms_like_it_with_itself": 1, "bond_lengths_ang": {"species W": [1.76]}, "hydrogen_bonds": ["accepted from O, 1.96 Å from the H"], "height_over_the_clean_face's_outermost_heavy_atom_ang": -1.2, "binding_energy_eV": {"r²SCAN": 534.74, "HSE06": 534.76, "PBEsol": 534.79}, "shifts": [{"from": "the substrate's own line", "eV": {"r²SCAN": 0.2, "HSE06": 0.23, "PBEsol": 0.15}, "initial-state_part_in_r²SCAN_eV": 0.21, "final-state_part_in_r²SCAN_eV": -0.01}], "in_r²SCAN": {"bader_charge_without_and_with_the_hole_e": [-1.04, -0.66], "correction_for_the_hole's_images_already_included_eV": 2.96}}, {"line": "Ga 2p3/2", "atom": "Ga7", "which_is": "surface Ga bonded to 3 O, and to N of the species", "atoms_like_it_with_itself": 1, "bond_lengths_ang": {"O": [1.85, 1.86, 1.89], "species N": [1.9]}, "height_over_the_clean_face's_outermost_heavy_atom_ang": -0.9, "binding_energy_eV": {"r²SCAN": 1122.18, "HSE06": 1122.31, "PBEsol": 1121.96}, "shifts": [{"from": "the substrate's own line", "eV": {"r²SCAN": 0.46, "HSE06": 0.46, "PBEsol": 0.47}, "initial-state_part_in_r²SCAN_eV": 0.47, "final-state_part_in_r²SCAN_eV": -0.01}], "in_r²SCAN": {"bader_charge_without_and_with_the_hole_e": [1.79, 2.14], "correction_for_the_hole's_images_already_included_eV": 2.89}}, {"line": "O 1s", "atom": "O8", "which_is": "surface O bonded to Ga, and to W of the species", "atoms_like_it_with_itself": 1, "bond_lengths_ang": {"Ga": [1.84], "species W": [1.87]}, "height_over_the_clean_face's_outermost_heavy_atom_ang": -0.5, "binding_energy_eV": {"r²SCAN": 535.46, "HSE06": 535.51, "PBEsol": 535.5}, "shifts": [{"from": "the substrate's own line", "eV": {"r²SCAN": 0.91, "HSE06": 0.97, "PBEsol": 0.85}, "initial-state_part_in_r²SCAN_eV": 0.64, "final-state_part_in_r²SCAN_eV": 0.27}], "in_r²SCAN": {"bader_charge_without_and_with_the_hole_e": [-1.19, -0.73], "correction_for_the_hole's_images_already_included_eV": 2.93}}], "agreement_of_the_functionals": {"shifts_whose_sign_they_agree_on": 7, "shifts_whose_sign_they_disagree_on": 0, "other_shifts_within_0.1_eV_of_zero_in_one_or_more": 1, "their_mean_span": "0.13 eV, or 38% of the shifts' mean size"}, "clean_face's_top_atoms'_binding_energies_in_r²SCAN_eV": ["O bonded to H, Ga and In, 2.7 Å deep: 535.99", "O bonded to H, Ga and In, 0.3 Å deep: 537.20", "Ga bonded to 4 O, 2.0 Å deep: 1121.90", "Ga bonded to 4 O, 2.5 Å deep: 1122.23", "O bonded to H and Ga, 0.0 Å deep: 536.09", "O bonded to H and Ga, 0.4 Å deep: 536.46", "O bonded to H and 2 Zn, 1.8 Å deep: 536.45", "O bonded to H, In and Zn, 0.5 Å deep: 535.83", "Ga bonded to 5 O, 1.8 Å deep: 1122.26"], "structure": {"about": "In Å, with z along the outward normal. The atoms with lines are numbered, and the rest of the species and the slab's nearest atoms follow.", "cell_ang": [[10.829, 0.0, 0.0], [0.318, 10.751, 0.0], [0.0, 0.0, 26.0]], "atoms": ["W1 0.00 0.00 0.00", "N2 1.67 -0.90 0.39", "C3 -2.25 -0.05 2.16", "N4 -1.01 0.08 1.43", "C5 -2.08 0.60 3.54", "O6 -0.85 -0.92 -1.23", "Ga7 2.96 -0.59 -0.97", "O8 0.32 1.76 -0.56", "C 2.75 -3.04 0.97", "C 2.17 -1.73 1.52", "C 3.26 -0.96 2.28", "C 1.04 -2.08 2.48", "H 3.61 -2.87 0.31", "H 1.99 -3.58 0.40", "H 3.08 -3.68 1.79", "H 2.84 -0.04 2.68", "H 3.64 -1.55 3.11", "H 4.09 -0.70 1.62", "H 0.25 -2.63 1.96", "H 0.61 -1.19 2.92", "H 1.44 -2.71 3.28", "C -2.61 -1.53 2.31", "C -3.35 0.67 1.37", "H -3.59 -1.63 2.80", "H -2.65 -2.01 1.33", "H -1.87 -2.05 2.92", "H -3.11 1.73 1.25", "H -3.47 0.21 0.38", "H -4.31 0.59 1.89", "H -1.29 0.11 4.10", "H -3.01 0.53 4.11", "H -1.83 1.66 3.43", "Ga 1.40 2.18 -1.99", "O 2.76 0.94 -1.99", "O 3.57 -1.97 -2.06", "O 4.78 -0.26 -0.62", "H -1.81 -2.62 -1.03", "H 5.94 -2.51 0.48", "H -2.28 1.87 -0.99", "O 6.24 -2.63 -0.43", "H 7.11 0.36 -2.32", "Zn 4.70 1.49 -1.33", "O -1.86 -3.55 -1.31", "O -2.70 1.80 -1.85", "Ga 5.49 -1.57 -1.86", "O 0.44 1.58 -3.44", "Ga 2.85 -3.55 -2.62", "Ga -0.79 -3.62 -2.84", "O 1.06 -3.98 -2.59", "O -1.30 -2.34 -4.02", "O 4.11 -4.85 -2.18", "O 2.07 3.83 -2.39", "H -4.54 4.38 -0.02", "O 6.57 -0.31 -2.79", "Zn -1.48 1.67 -3.40", "O -3.76 4.57 -0.55"]}, "run_times": ["the ground state of a slab in VASP, in PBEsol and then r²SCAN and then HSE06, with its answer to a field (132 atoms): 3,021 s on 16 vCPUs (AMD EPYC).", "a core hole of a slab in VASP, in PBEsol and then r²SCAN and then HSE06, 8 runs (132 atoms): 1,495 to 2,128 s each on 16 vCPUs (AMD EPYC, Intel Xeon)."]}